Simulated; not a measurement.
{"formula": "Al5As2PSe3", "space_group": "Pmm2", "property": "electronic permittivity and Born charges", "method": {"name": "HSE06 perturbation theory, with the ions held, on the structure from r²SCAN", "program": "dft", "known_error": "In our tests of HSE06 on 19 crystals without moments, the electronic permittivity was typically 2% from the measured one, and at worst 35% too low."}, "notes": ["The indices and the reflectance, at normal incidence, hold well below the gap and above the vibrations, and the polarisability is by Clausius and Mossotti's relation. A single permittivity is a mean over directions, and the single index and the reflectance follow from the mean electronic permittivity. The principal indices are listed lowest first, and the birefringence is their spread.", "Tensors have x along a and y in the plane of a and b, and a Born tensor is that of the atom at its site's listed position, with a row for each direction of the field. An element's sites are numbered in the structure's order.", "The structure's stability wasn't tested in HSE06.", "The remaining notes are on the crystal's structure and ground state.", "The gap in r²SCAN is typically 20 to 30% too narrow, by our tests."], "caution": "Some of these results are doubtful; see the notes after them.", "values": {"electronic_permittivity": 6.44, "refractive_index": 2.54, "principal_refractive_indices": [2.531, 2.535, 2.548], "birefringence": 0.017, "reflectance_below_the_gap": 0.189, "electronic_polarisability_Å3_per_formula_unit": 39.9, "electronic_permittivity_tensor": [[6.49, 0, 0], [0, 6.41, 0], [0, 0, 6.43]], "born_charges_e": [{"site": "Al1", "mean": 2.09, "tensor": [[2.23, 0, 0], [0, 1.88, 0], [0, 0, 2.18]]}, {"site": "Al2", "mean": 2.55, "tensor": [[2.64, 0, 0], [0, 2.94, 0.59], [0, -0.58, 2.08]]}, {"site": "Al3", "mean": 2.2, "tensor": [[2.19, 0, 0], [0, 2.0, -0.07], [0, 0.03, 2.42]]}, {"site": "As", "mean": -1.94, "tensor": [[-1.97, 0, 0], [0, -1.85, 0.01], [0, 0.15, -1.99]]}, {"site": "P", "mean": -2.2, "tensor": [[-2.33, 0, 0], [0, -1.91, 0], [0, 0, -2.35]]}, {"site": "Se1", "mean": -1.82, "tensor": [[-0.95, 0, 0], [0, -3.22, 0], [0, 0, -1.29]]}, {"site": "Se2", "mean": -1.86, "tensor": [[-2.34, 0, 0], [0, -1.46, -0.69], [0, -0.45, -1.78]]}]}, "structure": {"cell": {"a": 3.923, "b": 11.793, "c": 5.609}, "sites": [["Al", "1a", 0, 0, 0], ["Al", "2g", 0, 0.3412, 0.0043], ["Al", "2h", 0.5, 0.1637, 0.5115], ["As", "2g", 0, 0.1695, 0.2539], ["P", "1c", 0.5, 0, 0.7572], ["Se", "1b", 0, 0.5, 0.2478], ["Se", "2h", 0.5, 0.3379, 0.7401]], "relaxed_in": "r²SCAN", "starting_structure": "a calculated one, made by putting other elements into a structure from the Materials Project or the Crystallography Open Database and relaxing it with the learned potential PET-OMat"}, "ground_state": {"method": "r²SCAN", "program": "dft", "energy_above_hull_meV_per_atom": 6, "magnetic_order": "none"}, "notes_on_the_results": {"notes": ["Those differ slightly, which adds to the error of any difference between the runs, and can by itself fail a check.", "The field's k-mesh was a little too coarse. So HSE06's response is corrected by two thirds of the change that r²SCAN shows from that mesh to a converged one, since HSE06's electronic permittivity changed by about that share in our tests. Uncorrected, the mean electronic permittivity is 6.26."]}, "run_times": {"this_property": ["HSE06 single point (11 atoms, 24 k-points): 16 s on 16 vCPUs (AMD EPYC).", "HSE06 DFPT permittivity and Born charges with their ground state (11 atoms, 24 k-points): 12 min on 16 vCPUs (AMD EPYC).", "r²SCAN DFPT permittivity and Born charges with their ground state (11 atoms, 24 k-points): 1.8 min on 4 vCPUs (AMD EPYC).", "r²SCAN DFPT permittivity and Born charges with their ground state (11 atoms, 64 k-points, further k-points of its own for the field's response): 36 s on 16 vCPUs (AMD EPYC).", "Together these used 3.7 vCPU-hours."]}}